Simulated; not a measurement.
{"formula": "BeF2", "space_group": "P3_121", "property": "second-order optical susceptibility", "method": {"name": "r²SCAN perturbation theory to third order, for the electrons at low frequency with the ions held", "program": "The DFT code, with our own scripts for the figures over directions", "known_error": "In our tests on 17 crystals with gaps over 1.5 eV in r²SCAN, a main entry was typically 15% from the one measured with infrared light and at worst 3 times it, in NaNO₂, and small entries were far rougher."}, "notes": ["The response has local fields but no excitons, and keeps r²SCAN's own gap, which is about 9.4 eV on its k-mesh, though a mesh can miss the band edges.", "d is half of χ⁽²⁾, in Voigt's notation with x along a and z along c. Symmetry, and Kleinman's at low frequency, gives the entries that aren't listed, and all change sign in the inverted crystal.", "A powder's d is Kurtz and Perry's root mean square over orientations, which ignores phase matching. The largest d is a size, without its sign.", "Miller's ratio is the powder's d over the cube of the mean linear susceptibility.", "The remaining notes are on the crystal's structure and ground state.", "The gap of a halide in r²SCAN is typically 25 to 35% too narrow, by our tests."], "values": {"powder_d_pm_per_V": 0.04, "largest_d_with_pump_and_harmonic_polarised_alike_pm_per_V": 0.06, "light_polarised_for_that_d": "along a", "d_pm_per_V": {"d11": 0.06}, "refractive_indices_for_light_polarised": {"across c": 1.342, "along c": 1.344}, "miller_ratio_pm_per_V": 0.075}, "measured": ["Measured on BeF2 (phase not stated): refractive index 1.328 (at 589 nm).", "Measured on BeF2 (amorphous, glass): refractive index 1.27 (at 589 nm).", "Measured on BeF2 (amorphous): refractive index 1.275 (at 589 nm)."], "structure": {"cell": {"a": 4.68, "c": 5.139}, "sites": [["Be", "3a", 0.4631, 0, "1/3"], ["F", "6c", 0.1339, 0.7213, 0.4441]], "relaxed_in": "r²SCAN", "starting_structure": "a measured one from the Crystallography Open Database"}, "ground_state": {"method": "r²SCAN", "program": "dft", "energy_above_hull_meV_per_atom": 0, "magnetic_order": "none"}, "run_times": {"this_property": ["r²SCAN DFPT Raman tensors and χ⁽²⁾ with their ground state (9 atoms, 48 k-points, 100-point k-mesh for the density and further k-points of its own for the field's response): 12 s on 16 vCPUs (AMD EPYC)."]}}